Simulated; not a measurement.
{"formula": "FeRh2Pt9", "space_group": "P4/mmm", "property": "electric field gradients and quadrupole couplings", "method": {"name": "r²SCAN", "program": "dft", "known_error": "These runs use the DFT code's usual PAW data, as the ground state did."}, "notes": ["The gradients are for atoms at rest. Vzz is the tensor's principal value of largest size. A site's number counts its element's sites in the structure's order.", "Spin–orbit coupling is left out, which can move the gradients at and beside Pt. In our tests it moved some heavy elements' by next to nothing, and Bi's in Bi₂Se₃ by over half.", "The gradients are those of the magnetic state, whose order, uneven filling of the orbitals or slight distortion can give a site a gradient or an asymmetry that the structure's symmetry forbids. Where it makes a site's atoms differ, the largest is given.", "The remaining notes are on the crystal's structure and ground state.", "r²SCAN puts the magnetic metals Cr, Fe and Co too low in energy beside many of their compounds, so one that has been made can seem unstable, most of all where that element is among its competing phases.", "r²SCAN can give a metal moments that are too large, or that the real one lacks, and can choose the wrong order."], "caution": "Some of these results are doubtful; see the notes after them.", "values": {"sites": {"Fe": {"Vzz_1e21_V_per_m2": -0.44, "asymmetry": 0.0}, "Rh": {"Vzz_1e21_V_per_m2": null}, "Pt1": {"Vzz_1e21_V_per_m2": -2.82, "asymmetry": 0.0, "Vzz_axis": "along c"}, "Pt2": {"Vzz_1e21_V_per_m2": -3.25, "asymmetry": 0.29, "Vzz_axis": "at right angles to c"}, "Pt3": {"Vzz_1e21_V_per_m2": -2.16, "asymmetry": 0.0, "Vzz_axis": "along c"}, "Pt4": {"Vzz_1e21_V_per_m2": -2.13, "asymmetry": 0.51, "Vzz_axis": "at right angles to c"}}}, "structure": {"cell": {"a": 3.899, "c": 11.712}, "sites": [["Fe", "1a", 0, 0, 0], ["Rh", "2g", 0, 0, 0.3376], ["Pt", "1c", 0.5, 0.5, 0], ["Pt", "2e", 0, 0.5, 0.5], ["Pt", "2h", 0.5, 0.5, 0.3291], ["Pt", "4i", 0, 0.5, 0.1623]], "relaxed_in": "r²SCAN", "starting_structure": "a calculated one from the Alexandria database"}, "ground_state": {"method": "r²SCAN", "program": "dft", "energy_above_hull_meV_per_atom": 20, "magnetic_order": "antiferromagnetic", "kind_of_order_is_decided_in_this_method": false}, "notes_on_the_results": {"notes": ["In 10²¹ V/m², Vzz comes out as +0.51 (asymmetry 0.00) at Rh. That isn't given as a value, since it changes much with the k-points.", "At Pt3, a coarser mesh of k-points changes the gradient by 6%.", "At Pt4, a coarser mesh of k-points changes the gradient by 9%.", "By Löwdin's projections in the DFT code, Pt1's d orbitals hold 8.96 electrons, and dxy + dx²−y² − (dxz + dyz)/2 − dz² is +0.10, with z along the axis of Vzz; Pt2's d orbitals hold 8.89 electrons, and dxy + dx²−y² − (dxz + dyz)/2 − dz² is −0.07, with z along the axis of Vzz; Pt3's d orbitals hold 8.92 electrons, and dxy + dx²−y² − (dxz + dyz)/2 − dz² is −0.02, with z along the axis of Vzz. These counts move charge from anions to cations, so they compare only between sites with like neighbours, and to about 0.03 electron. A positive imbalance makes Vzz more positive, but uneven p orbitals, which aren't counted, often outweigh it.", "The gradient at Pt1, Pt2, Pt3 and Pt4 is what is left of large parts that cancel.", "At Fe, a coarser mesh of k-points may change the gradient by up to a quarter, or by 0.04 × 10²¹ V/m² where it is small.", "We haven't compared a gradient at Pt1, Pt2, Pt3 and Pt4 with measurement, so the known error doesn't cover it.", "The remaining notes are on the crystal's structure and ground state.", "The magnetic order is undecided, since the lowest states are too close to rank with confidence."]}, "run_times": {"this_property": ["r²SCAN single point with electric field gradients (24 atoms, 512 k-points, spin-polarised): 3.0 min on 16 vCPUs (Intel Xeon).", "r²SCAN single point with electric field gradients on a coarser k-mesh as a check (24 atoms, 324 k-points, spin-polarised): 2.2 min on 16 vCPUs (Intel Xeon).", "r²SCAN single point (24 atoms, 324 k-points, spin-polarised): 2.0 min on 16 vCPUs (AMD EPYC).", "Together these used 1.9 vCPU-hours."]}}